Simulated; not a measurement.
{"formula": "CaLa2SnO", "space_group": "P4/mmm", "property": "relaxed structure and formation energy", "method": {"name": "r²SCAN+rVV10", "program": "dft"}, "notes": ["A learned potential took the relaxation's first steps, and DFT finished it. No distortion of lower symmetry was looked for, except any that an order of spins or orbitals brings, so the crystal may be unstable against one.", "The values with spin–orbit coupling rest on a further run, with no atom moved and the spins started along c. All the others leave it out.", "The hull is built from a list of measured and predicted phases of these elements, in the same method. Most of those were relaxed by a learned potential and then loosely by DFT, which in a few left the potential's cell as it was.", "The states at the Fermi level are averaged over about 0.1 eV.", "Our list of phases has no other structure of this formula, so none was compared."], "caution": "Some of these results are doubtful; see the notes after them.", "structure": {"cell": {"a": 5.074, "c": 4.787}, "sites": [["Ca", "1a", 0, 0, 0], ["La", "2e", 0, 0.5, 0.5], ["Sn", "1c", 0.5, 0.5, 0], ["O", "1b", 0, 0, 0.5]], "relaxed_in": "r²SCAN+rVV10", "before_relaxation": {"source": "a calculated one from the Alexandria database", "space_group": "P4/mmm", "cell": {"a": 5.096, "c": 4.836}, "sites": [["Ca", "1a", 0, 0, 0], ["La", "2e", 0, 0.5, 0.5], ["Sn", "1c", 0.5, 0.5, 0], ["O", "1b", 0, 0, 0.5]]}}, "values": {"formation_energy_eV_per_atom": -1.7, "energy_above_hull_meV_per_atom": 66, "cohesive_energy_eV_per_atom": 5.1, "band_gap_eV": 0.0, "states_at_fermi_level_per_eV_per_atom": 0.74, "unenhanced_sommerfeld_coefficient_mJ_per_K2_per_mol_of_atoms": 1.74, "density_g_per_cm3": 6.1, "volume_Å3_per_atom": 24.65, "magnetic_order": "ferromagnetic", "kind_of_order_is_decided_in_this_method": false, "net_moment_μB_per_formula_unit": 0.6, "formation_energy_with_spin_orbit_eV_per_atom": -1.701, "band_gap_with_spin_orbit_eV": 0.0, "states_at_fermi_level_with_spin_orbit_per_eV_per_atom": 0.74, "dimensions_of_bonding": 3, "is_polar": false, "nearest_neighbours_Å": {"Ca–O": 2.39, "La–O": 2.54, "La–Sn": 3.49}, "neighbours": {"Ca": "2 O at 2.39 Å (180° apart), 8 La at 3.49 Å and 4 Sn at 3.59 Å", "La": "2 O at 2.54 Å (180° apart), 4 Ca at 3.49 Å, 4 Sn at 3.49 Å and 4 La at 3.59 Å", "Sn": "8 La at 3.49 Å and 4 Ca at 3.59 Å [cuboctahedron]", "O": "2 Ca at 2.39 Å and 4 La at 2.54 Å [OCa₂La₄ octahedron]"}, "lowest_mixture_of_other_formulas": [{"formula": "CaO", "space_group": "Fm-3m", "share_of_atoms": 0.4, "formation_energy_eV_per_atom": -3.28, "structure_is_from": "the Materials Project"}, {"formula": "La5Sn3", "space_group": "I4/mcm", "share_of_atoms": 0.4, "formation_energy_eV_per_atom": -0.846, "structure_is_from": "the Materials Project"}, {"formula": "La3Sn", "space_group": "Pm-3m", "share_of_atoms": 0.2, "formation_energy_eV_per_atom": -0.581, "structure_is_from": "the Materials Project"}], "energy_above_that_mixture_meV_per_atom": 66}, "notes_on_the_results": {"notes": ["Its moments are too faint for the states to be ranked, so the kind of order isn't decided.", "The formation energy is relative to fcc Ca, double hcp La, grey Sn and O₂ molecules.", "DFT often gives a metal weak moments that the real one lacks, so this one's may not be real."], "on_the_method": {"known_error": "On compounds with a large volume per atom in our tests, it missed measured formation enthalpies by 0.06 eV per atom and volumes by 1.7% on average. Its competing phases and elements may have used any of our builds. Put on one zero, their energies agreed within 0.13 meV per atom in nine of ten, but about one magnetic run in fifty ended in another state."}}, "run_times": {"relaxation_and_ground_state": ["The learned potential PET-MAD, first guess at the structure, which DFT may not use (5 atoms): 12 s on 4 vCPUs (AMD EPYC).", "r²SCAN+rVV10 single point, 10 runs: from 7 s (5 atoms, 250 k-points, light settings) to 25 s (5 atoms, 686 k-points, spin-polarised) on 4 vCPUs (AMD EPYC), summing to 2.6 min.", "r²SCAN+rVV10 relaxation (5 atoms, 288 k-points, spin-polarised, 4 steps): 11 s on 16 vCPUs (AMD EPYC).", "r²SCAN+rVV10 single point with band energies (5 atoms, 686 k-points, bands at 183 k-points, spin-polarised): 16 s on 16 vCPUs (AMD EPYC).", "r²SCAN+rVV10 single point with density of states (5 atoms, 192 k-points, 1,536-point k-mesh for the density of states, spin-polarised): 10 s on 16 vCPUs (AMD EPYC).", "r²SCAN+rVV10+SOC single point with density of states (5 atoms, 192 k-points, 1,536-point k-mesh for the density of states): 26 s on 16 vCPUs (AMD EPYC).", "Together these used 28 vCPU-minutes."]}}